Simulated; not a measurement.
{"formula": "Ba2Bi2S5", "space_group": "C2/m", "property": "Bader charges", "method": {"name": "r²SCAN+rVV10, with Bader's analysis of the density", "program": "our DFT code", "known_error": "In our tests on over 100 crystals, our DFT code's and VASP's mean charges of an element differed by 0.01 e in the median, and by about 0.3 e at most, in perchlorates, where our DFT code's match a calculation with all the electrons."}, "notes": ["Sites are numbered by element in the order of the structure's list, and are given only where an element's atoms differ by 0.05 e or more.", "A Bader charge is not an oxidation state: in a salt it's usually smaller, and in an alloy it also counts how the atoms share the space.", "Our own script averages the atoms' charges, and gives any maximum of the density on a bond between two like atoms of a non-metal or metalloid to those atoms.", "The values leave out spin–orbit coupling.", "The remaining notes are on the crystal's structure and ground state.", "Without spin–orbit coupling, the gap in r²SCAN+rVV10 of a compound of Pb, Bi or Po can be far wider than the real one, as it is in PbTe and Bi₂Te₃.", "With spin–orbit coupling a gap in r²SCAN+rVV10 is usually too narrow, so it needn't be nearer the real one than the gap without."], "values": {"mean_charges_e": {"Ba": 1.49, "Bi": 1.37, "S": -1.14}, "charges_of_unlike_sites_e": {"S1": -1.21, "S2": -1.16, "S3": -1.09}, "mean_basin_volumes_Å3": {"Ba": 27.9, "Bi": 22.8, "S": 33.2}}, "structure": {"cell": {"a": 14.515, "b": 5.364, "c": 8.436, "beta": 125.01}, "sites": [["Ba", "4i", 0.3808, 0, 0.7336], ["Bi", "4i", 0.1113, 0, 0.8082], ["S", "2a", 0, 0, 0], ["S", "4i", 0.122, 0, 0.492], ["S", "4i", 0.3553, 0, 0.0918]], "relaxed_in": "r²SCAN+rVV10", "starting_structure": "a calculated one from the Alexandria database"}, "ground_state": {"method": "r²SCAN+rVV10", "program": "our DFT code", "energy_above_hull_meV_per_atom": 90, "magnetic_order": "none"}, "run_times": {"this_property": ["Our DFT code, r²SCAN+rVV10 single point with Bader charges (9 atoms, 180 k-points): 10 s on 16 vCPUs (AMD EPYC)."]}}